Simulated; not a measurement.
{"formula": "AgAu4Ga2", "space_group": "C2/m", "property": "electric field gradients and quadrupole couplings", "method": {"name": "r²SCAN", "program": "dft", "known_error": "These runs use's own PAW data, which differ from the ground state's."}, "notes": ["The gradients are for atoms at rest. Vzz is the tensor's principal value of largest size. A coupling is the size of eQVzz/h, for the isotope's tabulated quadrupole moment Q (Stone, IAEA, INDC(NDS)-0833, 2021).", "Spin–orbit coupling is left out, which can move the gradients at and beside Au. In our tests it moved some heavy elements' by next to nothing, and Bi's in Bi₂Se₃ by over half."], "caution": "Some of these results are doubtful; see the notes after them.", "values": {"sites": {"Ag": {"Vzz_1e21_V_per_m2": 3.41, "asymmetry": 0.24}, "Au": {"Vzz_1e21_V_per_m2": -13.8, "asymmetry": 0.38, "Vzz_axis": "at 15° to its shortest bond (to Ga)", "isotope": "197Au", "quadrupole_coupling_size_MHz": 183, "highest_NQR_line_MHz": 93.7}, "Ga": {"Vzz_1e21_V_per_m2": 8.25, "asymmetry": 0.42, "isotope": "69Ga", "quadrupole_coupling_size_MHz": 34.1, "highest_NQR_line_MHz": 17.6}}}, "structure": {"cell": {"a": 7.198, "b": 7.107, "c": 5.657, "beta": 119.59}, "sites": [["Ag", "2a", 0, 0, 0], ["Au", "8j", 0.2114, 0.1971, 0.7196], ["Ga", "4i", 0.4558, 0, 0.2189]], "relaxed_in": "r²SCAN", "starting_structure": "a calculated one from the Alexandria database"}, "ground_state": {"method": "r²SCAN", "program": "dft", "energy_above_hull_meV_per_atom": 80, "magnetic_order": "none"}, "notes_on_the_results": {"notes": ["By Löwdin's projections in the DFT code, Au's d orbitals hold 9.69 electrons, and dxy + dx²−y² − (dxz + dyz)/2 − dz² is +0.08, with z along the axis of Vzz. These counts move charge from anions to cations, so they compare only between sites with like neighbours, and to about 0.03 electron. A positive imbalance makes Vzz more positive, but uneven p orbitals, which aren't counted, often outweigh it.", "The gradient at Au is less sure than the known error says. Those of linear gold(I) were 11 to 38% too small, and those of square-planar gold(III) up to 1.9 mm/s off, most of all where the measured one is near zero.", "At Ag and Ga, a coarser mesh of k-points may change the gradient by up to a quarter, or by 0.04 × 10²¹ V/m² where it is small."]}, "run_times": {"this_property": ["r²SCAN single point with electric field gradients (7 atoms, 3,328 k-points): 2.0 min on 16 vCPUs (Intel Xeon).", "r²SCAN single point with electric field gradients on a coarser k-mesh as a check (7 atoms, 1,485 k-points): 45 s on 4 vCPUs (Intel Xeon).", "r²SCAN single point (7 atoms, 704 k-points): 73 s on 4 vCPUs (Intel Xeon).", "Together these used 40 vCPU-minutes."]}}